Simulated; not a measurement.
{"property": "core-level binding energies and their shifts (XPS)", "surface": "TiN(111), with a full layer of NH in the places of the next N", "species": "HBr (hydrogen bromide), after a reaction on the surface. It is split into Br (with no bond to the surface) and H (bonded to the surface's N). Within the adsorbate 1 Br–H bond opened.", "structure_from": "r²SCAN+rVV10 in our DFT code relaxed it, after a search with a learned potential. That search was for the whole adsorbate and met this product on the way, so other products may lie lower, and the barrier to it wasn't calculated. In that functional it lies at -1.00 eV from the clean slab and the free adsorbate.", "series": ["Core levels of the products of the adsorption of the hydrides of Ge, As, Se and Br on TiN(111), with a full layer of NH in the places of the next N, changing the element", "Core levels of the products of the adsorption of the hydrogen halides on TiN(111), with a full layer of NH in the places of the next N, changing the halogen", "Core levels of the products of the adsorption of HBr on NHx-ended nitrides, changing the nitride", "Core levels of the products of the adsorption of HBr on TiN(111), changing how the surface is ended"], "slab": "The slab was cut from the bulk crystal, with 7 atomic layers, of which 4 are Ti. The lowest 3 are held at the bulk's places. A held layer of O covers its back. Here its cell has 48 Ti, 48 N, 13 H, 12 O and Br in all, on 0.93 nm², which makes 1.08 of the added species per nm². The full, ordered layer is an idealised ending.", "definition": "A binding energy is the energy that takes one electron out of that atom's core shell, with the other electrons relaxed and the nuclei held, as in the main line of an X-ray photoelectron spectrum (XPS). It counts from the Fermi level. For a shift from a gas, the clean face's work function is added. A shift is this line less the other, so that a positive one is a higher binding energy. Its initial-state part is the change in the depth of the shell's Kohn–Sham level without a hole, and its final-state part is the rest, which is negative where the hole is better screened. Satellites, multiplets and vibrations are left out.", "method": "Plane-wave PAW DFT in VASP 6.6.1, in r²SCAN, RPBE and PBEsol, all on that one structure, with a cutoff of 450 eV, real-space projectors, Gaussian smearing of 0.15 eV, a shifted 3×3 mesh, and the Coulomb kernel cut off across the vacuum. The PAW files are Ti_sv, N_GW, H, O and Br_GW. Each energy is the difference of two self-consistent total energies, with and without the hole (ΔSCF). The hole is spherical and has no spin, and the rest of the core is frozen. The runs have no spin. The electron goes to the Fermi level. Our own classical correction, for a charge and its mirror image with the calculated dipole, takes out the repulsion of the hole's periodic images. Charges are Bader's, from critic2, and count the hole's own. They're only a rough guide to a shift, since a hole makes its atom's basin swell, and the border between two atoms of one element moves easily. So a species' gain of Bader electrons overstates what the hole draws from the slab, most of all where its atom is bonded to the surface. A bond here is a distance within about 0.4 Å of the sum of two covalent radii.", "scale": "The calculation gives only differences, so each functional is made to match one measured line of each element, which no shift depends on: Br 3d5/2 at 77.36 eV in HBr gas (as given by Beach, 1985); N 1s at 405.52 eV in NH3 gas (as given by Jana and Herbert, 2023); Ti 2p3/2 at 453.8 eV from the Fermi level in titanium (as given by the X-Ray Data Booklet).", "known_errors": "Our lab check was on faces of metals, clean and with atoms or small molecules. r²SCAN missed 19 measured shifts of the substrate's own top atoms by 0.07 eV on average, or 20% of their mean size (RPBE by 0.06 eV and PBEsol by 0.06 eV), and by 0.1 at most, and had the right sign in 15 of the 15 of 0.2 eV or more. It missed 34 binding energies by 0.20 eV on average, or 0.05% (RPBE by 0.26 eV and PBEsol by 0.27 eV), and by 0.7 at most. In a change of those from one species or surface to another it missed by 0.29 eV, or 23% of the changes' mean size. That met our own marks. It had no case like this one, with such a species on this sort of substrate, so these values' errors may be larger. The scale of Ti is set in a metallic crystal, and carries over to other materials less well. On such scales r²SCAN's binding energies of gases were off from measurements by -0.1 to +0.1 eV for Sn, -1.2 to -0.3 eV for Ti, -1.1 to -0.3 eV for Cr, +0.3 to +0.4 eV for Fe and +0.2 to +0.9 eV for Co (at most 0.3%), and no other element was tested. A distance between such a line and another element's has that error too, and shifts between like compounds should be surer. On the molecules by which we chose the PAW files, r²SCAN's shifts differed on average from those of all-electron PySCF, whose whole core relaxes, by 0.08 eV for Br (3%; 4 molecules; 0.01 eV in the final-state part alone), 0.04 eV for N (1%; 8 molecules; 0.02 eV in the final-state part alone) and 0.09 eV for Ti (3%; 3 molecules; 0.10 eV in the final-state part alone). In tests on Al, Cu or Ru, a line moved by 0.02 eV on average and 0.07 at most with the holes twice as far apart, at the same coverage (6 holes, in PBEsol); by 0.01 eV on average and 0.02 at most with a finer k-mesh (6 holes, in PBEsol); by 0.04 eV on average and 0.14 at most with a cutoff of 600 eV and exact projectors (6 holes, in r²SCAN). At the top of a tall species the holes' distance moved one by 0.11 eV. No thicker slab of a metal was tested. No shift of a surface species from a free molecule was checked against measurements, and such a one also has the error of the face's vacuum level. The lines are for this coverage, and include the field of the species in the other cells. In three PBEsol tests outside metals, a quarter of the coverage moved a line by 0.14 to 0.37 eV, or 14 to 27% of the species' change to the vacuum level. A line also depends on its structure: bonds 0.02 Å shorter moved one molecule's Hf 4f by 0.22 eV.", "substrate": {"about": "Its own lines are of a hole in a supercell of 128 atoms of the bulk crystal, at the slab's calculated lattice. The scales' crystals have lattices of their own, so even a pure metal's line can differ a little from the one that sets its scale.", "binding_energy_eV": {"Ti 2p3/2": {"r²SCAN": 454.73, "RPBE": 454.75, "PBEsol": 454.76}, "N 1s": {"r²SCAN": 397.22, "RPBE": 397.22, "PBEsol": 397.43}}, "clean_face's_work_function_eV": {"r²SCAN": 2.43, "RPBE": 2.39, "PBEsol": 2.54}, "work_function_with_the_species_in_r²SCAN_eV": 4.76}, "lines": [{"line": "Br 3d5/2", "atom": "Br1", "which_is": "Br (which has no bond to the surface)", "atoms_like_it_with_itself": 1, "hydrogen_bonds": ["accepted from N, 2.32 Å from the H", "accepted from N, 2.31 Å from the H", "accepted from N, 2.25 Å from the H"], "height_over_the_clean_face's_outermost_heavy_atom_ang": 2.8, "binding_energy_eV": {"r²SCAN": 67.53, "RPBE": 67.58, "PBEsol": 67.62}, "shifts": [{"from": "free HBr's Br bonded to H", "eV": {"r²SCAN": -7.39, "RPBE": -7.39, "PBEsol": -7.2}, "initial-state_part_in_r²SCAN_eV": -4.46, "final-state_part_in_r²SCAN_eV": -2.93}], "in_r²SCAN": {"bader_charge_without_and_with_the_hole_e": [-0.72, 0.02], "species'_gain_of_bader_electrons_with_the_hole": 0.26, "correction_for_the_hole's_images_already_included_eV": -0.26}}, {"line": "N 1s", "atom": "N2", "which_is": "surface N bonded to 2 H and 3 Ti", "atoms_like_it_with_itself": 1, "bond_lengths_ang": {"H": [1.02, 1.05], "Ti": [2.14, 2.14, 2.3]}, "hydrogen_bonds": ["donated to Br, 2.25 Å from the H"], "height_over_the_clean_face's_outermost_heavy_atom_ang": 0.2, "binding_energy_eV": {"r²SCAN": 397.78, "RPBE": 397.68, "PBEsol": 397.78}, "shifts": [{"from": "the substrate's own line", "eV": {"r²SCAN": 0.56, "RPBE": 0.46, "PBEsol": 0.35}, "initial-state_part_in_r²SCAN_eV": -0.49, "final-state_part_in_r²SCAN_eV": 1.05}], "in_r²SCAN": {"bader_charge_without_and_with_the_hole_e": [-1.5, -1.4], "correction_for_the_hole's_images_already_included_eV": -0.01}}], "agreement_of_the_functionals": {"shifts_whose_sign_they_agree_on": 2, "shifts_whose_sign_they_disagree_on": 0, "their_mean_span": "0.20 eV, or 5% of the shifts' mean size"}, "clean_face's_top_atoms'_binding_energies_in_r²SCAN_eV": ["N bonded to H and 3 Ti, 0.0 Å deep: 396.56", "N bonded to 6 Ti, 2.3 Å deep: 397.12"], "structure": {"about": "In Å, with z along the outward normal. The atoms with lines are numbered, and the rest of the species and the slab's nearest atoms follow.", "cell_ang": [[10.347, 0.0, 0.0], [-5.174, 8.961, 0.0], [0.0, 0.0, 23.0]], "atoms": ["Br1 0.00 0.00 0.00", "N2 -1.97 0.00 -2.64", "H -2.80 -0.01 -2.04", "H -1.25 0.00 -1.87", "Ti -1.20 -1.53 -3.92", "Ti -1.20 1.53 -3.92", "Ti -3.85 0.00 -3.97", "H 0.48 1.32 -1.84", "H 0.47 -1.33 -1.84", "N 0.51 -1.49 -2.86", "N 0.51 1.49 -2.86", "N -0.37 0.00 -5.14", "N -2.08 2.99 -2.83", "N -2.08 -2.99 -2.83", "H -2.04 2.91 -1.82", "H -2.04 -2.93 -1.82", "N -2.94 -1.50 -5.13", "N -2.94 1.49 -5.13", "N -4.65 -1.49 -2.83", "N -4.65 1.48 -2.83", "H -4.71 1.48 -1.81", "H -4.71 -1.50 -1.81", "H 2.95 -0.01 -1.83", "Ti 1.37 0.00 -3.92"]}, "run_times": ["the ground state of a slab in VASP, in PBEsol and then RPBE and then r²SCAN (122 atoms): 2,054 s on 16 vCPUs (Intel Xeon).", "a core hole of a slab in VASP, in PBEsol and then RPBE and then r²SCAN, 2 runs (122 atoms): 2,439 to 3,174 s each on 16 vCPUs (Intel Xeon)."]}